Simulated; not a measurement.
{"formula": "BaNd2MnS5", "space_group": "I4/mcm", "property": "phonon spectrum", "method": {"name": "harmonic phonons by finite displacements in r²SCAN", "program": "Our DFT code for the forces and phonopy 4.13 for the interpolation, with our own scripts for the force constants and sums", "known_error": "In our tests of r²SCAN on magnetic insulators, mostly with a U, the highest optical frequency at Γ, without any longitudinal shift, was typically 1% from the measured one and at worst 35% (17 crystals), and the entropy, which lacks the spins' part, up to 22% too low (4)."}, "notes": ["The force constants are from frozen waves at 4 distinct wavevectors, on a superlattice that is at least 15 Å across.", "The LO–TO splitting is from Born charges and ε∞ found by perturbation theory in our DFT code with PBEsol+U, on the crystal as relaxed in PBEsol+U, with a U of 3.9 eV on Mn, so the longitudinal modes and the highest frequency are less sure than the rest.", "The optical frequencies at Γ are without the shift of the longitudinal modes.", "The sums over the modes are given whether or not the crystal survives to each temperature, and leave out anharmonicity, thermal expansion and the spins' part.", "The sums also lack the part of the 4f electrons that are held in the core.", "An instability between the calculated wavevectors could be missed, as could a weak one to a uniform strain.", "The Debye temperature is that of a Debye spectrum with the same mean frequency, and can lie far from the usual one, which rests on the sound waves.", "The dispersion's lines are in the reciprocal axes of the conventional cell, and run from Γ up to the wave that doubles the primitive cell. A point with * is interpolated, which is least sure for the lowest branches, and can make a real mode imaginary. At ζ = 0 the longitudinal modes have their shift for that direction.", "Wavevectors q are in the reciprocal axes of the conventional cell.", "Our tests of these vibrations against measurement had no crystal with a partly filled 4f shell in the core.", "The remaining notes are on the crystal's structure and ground state.", "Nd is calculated as trivalent, with its 4f electrons held in the core, so their moment and levels are left out. Its PAW file is pslibrary's, regenerated with an added f projector that was set by agreement with VASP.", "r²SCAN can choose the wrong magnetic order, or give one to a crystal that really has none."], "caution": "The crystal's structure or ground state is in some doubt; see the notes after the results.", "structure": {"cell": {"a": 7.911, "c": 13.772}, "sites": [["Ba", "4a", 0, 0, 0.25], ["Nd", "8h", 0.1618, 0.6618, 0], ["Mn", "4b", 0, 0.5, 0.25], ["S", "4c", 0, 0, 0], ["S", "16l", 0.1509, 0.6509, 0.3668]], "relaxed_in": "r²SCAN", "starting_structure": "a measured one from the Crystallography Open Database"}, "values": {"has_imaginary_modes": false, "highest_frequency_cm-1": 406, "optical_frequencies_at_gamma_cm-1": [59, 69, 69, 71, 73, 73, 75, 77, 77, 88, 92, 95, 95, 116, 116, 120, 120, 126, 128, 129, 129, 132, 132, 138, 153, 154, 154, 156, 158, 159, 159, 159, 173, 173, 193, 201, 211, 211, 212, 216, 216, 250, 250, 338, 338, 361, 364, 364, 371, 374, 387], "highest_longitudinal_frequency_at_gamma_cm-1": 404, "frequencies_at_zone_boundary_cm-1": {"q = (0, 0, 1)": [45, 45, 59, 63, 63, 68, 72, 72, 75, 78, 82, 82, 85, 94, 94, 95, 99, 99, 119, 120, 124, 124, 132, 133, 133, 145, 146, 146, 156, 158, 159, 159, 161, 178, 180, 182, 182, 188, 195, 198, 199, 210, 210, 224, 252, 252, 338, 338, 364, 364, 370, 374, 380, 406], "q = (1/2, 0, 1/2)": [50, 50, 58, 58, 68, 68, 76, 76, 80, 80, 81, 81, 90, 90, 95, 95, 107, 107, 116, 116, 119, 119, 126, 126, 142, 142, 144, 144, 149, 149, 158, 158, 170, 170, 181, 181, 186, 186, 200, 200, 208, 208, 237, 237, 245, 245, 338, 338, 363, 363, 375, 375, 385, 385], "q = (1/2, 1/2, 0)": [56, 59, 59, 60, 65, 67, 69, 70, 73, 77, 78, 79, 83, 92, 106, 108, 110, 110, 114, 115, 116, 118, 122, 128, 133, 138, 144, 148, 150, 155, 159, 160, 165, 177, 178, 181, 183, 190, 190, 199, 205, 214, 231, 232, 244, 259, 337, 337, 364, 364, 366, 374, 377, 397]}, "dispersion_cm-1": {"(ζ, 0, 0)": {"ζ = 0": [0, 0, 0, 59, 69, 69, 71, 73, 73, 75, 77, 77, 88, 92, 95, 95, 116, 116, 120, 120, 126, 128, 129, 131, 132, 138, 153, 154, 154, 156, 158, 159, 159, 159, 173, 173, 181, 193, 201, 211, 212, 216, 216, 244, 250, 252, 338, 338, 361, 365, 371, 374, 379, 387], "ζ = 1/2*": [44, 52, 61, 61, 66, 72, 72, 74, 78, 81, 83, 83, 89, 89, 96, 97, 97, 109, 113, 118, 118, 121, 123, 131, 142, 142, 145, 145, 149, 149, 155, 163, 167, 170, 178, 187, 187, 188, 191, 201, 202, 213, 236, 238, 239, 251, 338, 338, 367, 368, 368, 373, 380, 392], "ζ = 1": [45, 45, 59, 63, 63, 68, 72, 72, 75, 78, 82, 82, 85, 94, 94, 95, 99, 99, 119, 120, 124, 124, 132, 133, 133, 145, 146, 146, 156, 158, 159, 159, 161, 178, 180, 182, 182, 188, 195, 198, 199, 210, 210, 224, 252, 252, 338, 338, 364, 364, 370, 374, 380, 406]}, "(ζ, ζ, 0)": {"ζ = 0": [0, 0, 0, 59, 69, 69, 71, 73, 73, 75, 77, 77, 88, 92, 95, 95, 116, 116, 120, 120, 126, 128, 129, 131, 132, 138, 153, 154, 154, 156, 158, 159, 159, 159, 173, 173, 181, 193, 201, 211, 212, 216, 216, 244, 250, 252, 338, 338, 361, 365, 371, 374, 379, 387], "ζ = 1/4*": [34, 35, 59, 63, 64, 67, 70, 73, 73, 78, 84, 86, 90, 90, 91, 102, 102, 111, 117, 119, 119, 123, 126, 130, 133, 136, 136, 148, 152, 153, 156, 168, 171, 171, 173, 179, 180, 195, 196, 205, 209, 211, 223, 242, 247, 255, 338, 338, 363, 364, 368, 374, 378, 392], "ζ = 1/2": [56, 59, 59, 60, 65, 67, 69, 70, 73, 77, 78, 79, 83, 92, 106, 108, 110, 110, 114, 115, 116, 118, 122, 128, 133, 138, 144, 148, 150, 155, 159, 160, 165, 177, 178, 181, 183, 190, 190, 199, 205, 214, 231, 232, 244, 259, 337, 337, 364, 364, 366, 374, 377, 397]}, "(0, 0, ζ)": {"ζ = 0": [0, 0, 0, 59, 69, 69, 73, 73, 75, 77, 77, 81, 88, 92, 95, 95, 116, 116, 120, 120, 126, 128, 129, 129, 132, 132, 142, 153, 154, 154, 158, 159, 159, 159, 173, 173, 193, 200, 211, 211, 212, 213, 216, 216, 250, 250, 338, 338, 361, 365, 365, 371, 387, 404], "ζ = 1/2*": [29, 29, 54, 59, 68, 68, 71, 71, 75, 79, 80, 80, 85, 86, 94, 94, 107, 107, 121, 124, 125, 127, 127, 133, 133, 138, 149, 150, 150, 150, 158, 158, 165, 168, 179, 179, 187, 191, 204, 208, 209, 211, 211, 221, 251, 251, 338, 338, 364, 364, 365, 373, 384, 405], "ζ = 1": [45, 45, 59, 63, 63, 68, 72, 72, 75, 78, 82, 82, 85, 94, 94, 95, 99, 99, 119, 120, 124, 124, 132, 133, 133, 145, 146, 146, 156, 158, 159, 159, 161, 178, 180, 182, 182, 188, 195, 198, 199, 210, 210, 224, 252, 252, 338, 338, 364, 364, 370, 374, 380, 406]}}, "density_of_states": {"bin_width_cm-1": 25, "percent_of_modes": [0, 2, 12, 14, 12, 12, 10, 10, 5, 5, 1, 0, 0, 4, 7, 4, 0]}, "mean_frequency_cm-1": 168, "mean_frequency_by_element_cm-1": {"Ba": 72, "Nd": 106, "Mn": 186, "S": 209}, "debye_temperature_of_the_mean_frequency_K": 322, "widest_gap_cm-1": 78, "branch_groups": [{"branches": 46, "range_cm-1": [0, 259], "kinetic_energy_percent": {"S": 50, "Nd": 26, "Ba": 13, "Mn": 11}}, {"branches": 2, "range_cm-1": [337, 338], "kinetic_energy_percent": {"S": 82, "Mn": 18}}, {"branches": 6, "range_cm-1": [361, 406], "kinetic_energy_percent": {"S": 86, "Mn": 12}}], "zero_point_energy_meV_per_atom": 31.3, "vibrational_free_energy_meV_per_atom": {"50 K": 31, "100 K": 26, "200 K": 5, "298 K": -26, "600 K": -165, "1000 K": -408}, "vibrational_entropy_J_per_K_mol_atoms": {"50 K": 4.3, "100 K": 12.8, "200 K": 26.1, "298 K": 35.1, "600 K": 51.9, "1000 K": 64.5}, "isochoric_heat_capacity_J_per_K_mol_atoms": {"50 K": 8.4, "100 K": 16.1, "200 K": 21.6, "298 K": 23.3, "600 K": 24.5, "1000 K": 24.8}, "isochoric_specific_heat_at_298_K_J_per_g_K": 0.327, "mean_on_site_force_constant_N_per_m": {"Ba": 46, "Nd": 114, "Mn": 140, "S": 100}, "rms_displacement_along_one_axis_at_298_K_Å": {"Ba": 0.113, "Nd": 0.088, "Mn": 0.094, "S": 0.106}, "rms_displacement_along_one_axis_at_0_K_Å": {"Ba": 0.043, "Nd": 0.036, "Mn": 0.046, "S": 0.056}, "rms_displacement_by_axis_at_298_K_Å": {"Ba": {"c": 0.121, "perpendicular to c": 0.108}, "Nd": {"c": 0.093, "perpendicular to c": 0.086}, "Mn": {"c": 0.079, "perpendicular to c": 0.101}, "S": {"c": 0.107, "perpendicular to c": 0.106}}}, "ground_state": {"method": "r²SCAN", "program": "our DFT code", "energy_above_hull_meV_per_atom": 8, "magnetic_order_without_4f_moments": "antiferromagnetic"}, "notes_on_the_results": {"notes": ["The zone's boundary is listed only where a wave doubles the cell. The softest mode there has 62% of its kinetic energy on Nd and 22% on S, and moves the atoms mostly perpendicular to c. Nd moves furthest.", "The forces are those of its calculated antiferromagnetic order at 0 K.", "The remaining notes are on the crystal's structure and ground state.", "Without a U, the gap in r²SCAN of a compound with moments on an open d shell can be several times too narrow."]}, "run_times": {"this_property": ["Our DFT code, r²SCAN single point (18 atoms, 4×4×4 k-mesh, spin-polarised): 60 s on 4 vCPUs (AMD EPYC).", "Our DFT code, r²SCAN single point, 41 runs (spin-polarised): from 30 s (18 atoms, 4×4×4 k-mesh) to 1.8 min (36 atoms, 32 k-points) on 16 vCPUs, summing to 51 min.", "Our DFT code, PBEsol+U single point, 2 runs (18 atoms, spin-polarised): 15 s (3×3×3 k-mesh) and 48 s (5×5×5 k-mesh) on 4 vCPUs (AMD EPYC).", "Our DFT code, PBEsol+U relaxation (18 atoms, 3×3×3 k-mesh, spin-polarised, 6 steps): 1.7 min on 4 vCPUs (AMD EPYC).", "Our DFT code, PBEsol+U single point with band energies, 3 runs (18 atoms, 5×5×5 k-mesh, spin-polarised): from 26 s (bands at 21 k-points) to 37 s (bands at 41 k-points) on 16 vCPUs (AMD EPYC), summing to 92 s.", "Our DFT code, PBEsol+U DFPT permittivity and Born charges with their ground state (18 atoms, 75 k-points, 144-point k-mesh for the field's response in a reduced basis, spin-polarised): 6.9 min on 16 vCPUs (AMD EPYC).", "phonopy, phonon spectrum and thermal properties from given force constants (18 atoms): 5 s on 4 vCPUs (Intel Xeon).", "phonopy, phonon density of states from given force constants (18 atoms): 2 s on 4 vCPUs (Intel Xeon).", "phonopy, phonon dispersion from given force constants (18 atoms): 1 s on 4 vCPUs (Intel Xeon).", "Together these used 16 vCPU-hours."]}}